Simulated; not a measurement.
{"formula": "TcH6F12", "space_group": "R-3", "property": "relaxed structure and formation energy", "method": {"name": "r²SCAN+rVV10", "program": "dft", "known_error": "On molecular and organic crystals with hydrogen in our tests, none with a Hubbard U, it put 14 formation energies 0.1 eV per atom below their measured enthalpies, and made volumes 5% too small, on average. Its competing phases and elements may have used any of our builds. Put on one zero, their energies agreed within 0.13 meV per atom in nine of ten, but about one magnetic run in fifty ended in another state."}, "notes": ["A learned potential took the relaxation's first steps, and DFT finished it. No distortion of lower symmetry was looked for, except any that an order of spins or orbitals brings, so the crystal may be unstable against one.", "The hull is built from a list of measured and predicted phases of these elements, in the same method. Most of those were relaxed by a learned potential and then loosely by DFT, which in a few left the potential's cell as it was.", "In our tests the cohesive energies of 22 transition metals missed by 0.4 eV per atom on average, and a compound carries its elements' errors in proportion.", "The density takes Tc's mass number as 98.", "The formation energy leaves out zero-point energy, which matters with so much hydrogen.", "The cohesive energy is relative to free atoms, and not to free molecules.", "A label such as F1 counts that element's sites, in the structure's order.", "The formation energy is relative to hcp Tc, H₂ molecules and F₂ molecules.", "Our list of phases has no other structure of this formula, so none was compared.", "Technetium has no stable isotope, so this crystal is radioactive.", "Without a U, the gap in r²SCAN+rVV10 of a compound with moments on an open d shell can be several times too narrow.", "r²SCAN+rVV10 can choose the wrong magnetic order, or give one to a crystal that really has none."], "caution": "Some of these results are doubtful; see the notes after them.", "structure": {"cell": {"a": 9.773, "c": 7.341}, "sites": [["Tc", "3a", 0, 0, 0], ["H", "18f", 0.0924, 0.2461, 0.4983], ["F", "18f", 0.0495, 0.1723, 0.8588], ["F", "18f", 0.0568, 0.5939, 0.1633]], "relaxed_in": "r²SCAN+rVV10", "before_relaxation": {"source": "a calculated one from the Alexandria database", "space_group": "R-3", "cell": {"a": 10.242, "c": 7.978}, "sites": [["Tc", "3a", 0, 0, 0], ["H", "18f", 0.0766, 0.228, 0.4991], ["F", "18f", 0.0504, 0.1664, 0.8649], ["F", "18f", 0.0725, 0.5935, 0.1642]]}}, "values": {"formation_energy_eV_per_atom": -1.844, "energy_above_hull_meV_per_atom": 18, "cohesive_energy_eV_per_atom": 3.49, "band_gap_eV": 0.43, "gap_is_direct": false, "least_direct_gap_eV": 0.45, "density_g_per_cm3": 2.72, "volume_Å3_per_atom": 10.65, "magnetic_order": "ferromagnetic", "kind_of_order_is_decided_in_this_method": false, "net_moment_μB_per_formula_unit": 1.0, "dimensions_of_bonding": 0, "is_polar": false, "nearest_neighbours_Å": {"H–F": 0.97, "Tc–F": 1.82}, "neighbours": {"Tc": "6 F at 1.82 Å [TcF₆ octahedron]", "H": "1 F at 0.97 Å, facing 1 F at 1.45 Å (F–H···F 179°)", "F1": "1 Tc at 1.82 Å", "F2": "1 H at 0.97 Å"}, "lowest_mixture_of_other_formulas": [{"formula": "HF", "space_group": "Cmc2_1", "share_of_atoms": 0.632, "formation_energy_eV_per_atom": -1.678, "structure_is_from": "our own calculations"}, {"formula": "TcF6", "space_group": "Pnma", "share_of_atoms": 0.368, "formation_energy_eV_per_atom": -2.177, "structure_is_from": "the Materials Project"}], "energy_above_that_mixture_meV_per_atom": 18}, "notes_on_the_results": {"notes": ["The lowest orders that were compared lie within 1 meV per magnetic atom of each other, so in this method the crystal would order only below about 10 K, if at all, unless other pairs of spins couple more strongly.", "The strongest bonds, judged by their lengths, form separate TcF₆ and HF groups, and the shortest contact between those is H–F at 1.45 Å. That joins two of one kind of part, and not parts of different kinds. Between atoms other than H it is F–F at 2.43 Å.", "The magnetic order is undecided, since the lowest states are too close to rank with confidence.", "The band gap is indirect, from the zone-boundary point k = (0, 1, 0.5) to the zone-boundary point k = (0.5, 0, 0.5). Both edges of the gap belong to the majority spin. The least direct gap within one spin lies at the zone-boundary point k = (0, 1, 0.5). Here k is in the reciprocal axes of the conventional cell."]}, "run_times": {"relaxation_and_ground_state": ["The learned potential PET-MAD, first guess at the structure, which DFT may not use (19 atoms): 14 s on 4 vCPUs (AMD EPYC).", "r²SCAN+rVV10 single point (19 atoms, 54 k-points, spin-polarised): 15 s on 4 vCPUs (AMD EPYC).", "r²SCAN+rVV10 single point, 4 runs (spin-polarised, light settings): from 6 s (19 atoms, 162 k-points) to 15 s (38 atoms, 81 k-points) on 16 vCPUs, summing to 47 s.", "r²SCAN+rVV10 relaxation (19 atoms, 100 k-points, spin-polarised, 16 steps): 74 s on 16 vCPUs (AMD EPYC).", "r²SCAN+rVV10 single point, 8 runs (spin-polarised): from 6 s (19 atoms, 6×6×6 k-mesh) to 55 s (38 atoms, 80 k-points, light settings) on 16 vCPUs, summing to 2.1 min.", "r²SCAN+rVV10 single point (19 atoms, 100 k-points, light settings): 5 s on 4 vCPUs (AMD EPYC).", "r²SCAN+rVV10 relaxation, 6 runs (spin-polarised): from 5 s (19 atoms, 6×6×6 k-mesh, 2 steps) to 2.2 min (38 atoms, 40 k-points, 18 steps) on 16 vCPUs, summing to 6.3 min.", "r²SCAN+rVV10 single point with band energies, 2 runs (19 atoms, 256 k-points, spin-polarised): 12 s (bands at 40 k-points) and 17 s (bands at 137 k-points) on 16 vCPUs (Intel Xeon).", "Together these used 2.9 vCPU-hours."]}}